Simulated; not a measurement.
{"formula": "Cd3BeS4", "space_group": "I-42m", "property": "point defect", "of": {"defect": "interstitial H"}, "method": {"name": "DD-RSH-CAM supercell at one k-point, with the atoms held where r²SCAN left them after a search in PBEsol, and corrected for its size", "program": "VASP 6.6.1, with our DFT code for the band gap and the permittivities, and pydefect 0.10.1 for the correction", "known_error": "Hydrogen's levels were 0.13 eV from measured ones on average in eight semiconductors."}, "notes": ["Charges from +1 to −1 were calculated, in a supercell of 48 atoms whose images lie 10.5 Å apart. There, at one mean-value k-point, away from Γ, VASP relaxed ten defect structures with PBEsol, and then, with r²SCAN, the best at each charge that the defect held. A relaxation stops, often at its first step in the second functional, once it is predicted to gain under 4 meV more in the first or 8 meV in the second, and that gain is counted. One that runs out of steps may have up to 50 meV left. The size correction (after Kumagai and Oba) uses a static permittivity of 8.9 to 9.2 by axis.", "Only its likeliest places were calculated, so a lower one may have been missed. Only the nearest neighbours are listed, so longer bonds may be left out.", "The remaining notes are on the crystal's structure and ground state.", "The gap in r²SCAN is typically 20 to 30% too narrow, by our tests."], "values": {"host_band_gap_eV": 3.25, "stable_charges": [1, -1], "transition_levels": [{"charges": "+1/-1", "above_valence_band_eV": 2.6, "below_conduction_band_eV": 0.65}]}, "structure": {"cell": {"a": 5.634, "c": 11.119}, "sites": [["Cd", "2a", 0, 0, 0], ["Cd", "4d", 0, 0.5, 0.25], ["Be", "2b", 0, 0, 0.5], ["S", "8i", 0.2186, 0.2186, 0.3887]], "relaxed_in": "r²SCAN", "starting_structure": "a calculated one from the Alexandria database"}, "ground_state": {"method": "r²SCAN", "program": "our DFT code", "energy_above_hull_meV_per_atom": 32, "magnetic_order": "none"}, "notes_on_the_results": {"notes": ["VASP then ran DD-RSH-CAM on three of the defect's structures and on the perfect cell, with the atoms held. Those are the states that were stable in r²SCAN or might become so, and the hybrid hasn't tested any other charge. The valence-band top is the perfect cell's highest level, moved by r²SCAN's step from its k-point to the true top, and the gap of 3.2 eV is DD-RSH-CAM's by our DFT code. DD-RSH-CAM's share of exact exchange falls from 100% at short range to 18% at long range, which is the inverse of the crystal's electronic permittivity, and is half way between at 0.4 Å.", "As the Fermi level rises through the gap, the defect's charge goes from +1 to −1. (+1/−1) lies 2.60 eV above the valence-band top and 0.65 eV below the conduction-band bottom. It takes more than one electron at once (negative U), and there the charge 0 lies 0.61 eV higher by a hydrogen-like estimate.", "Counting from the valence-band top, the study from r²SCAN's energies, in HSE06's gap of 2.7 eV, has (+1/−1) at 2.11 eV. That puts (+1/−1) 0.60 eV below HSE06's conduction-band bottom.", "At a charge of +1, it has 1 S at 1.33 Å. At a charge of −1, it has 3 Cd at 1.96 to 2.08 Å."]}, "run_times": {"this_property": ["Our DFT code, r²SCAN DFPT permittivity and Born charges with their ground state (8 atoms, 5×5×5 k-mesh, further k-points of its own for the field's response): 15 s on 16 vCPUs (AMD EPYC).", "Our DFT code, RPA@r²SCAN dielectric matrix at one q-point with its ground state (8 atoms, 4 k-points, 736 empty bands, 150 eV screening cutoff): 9 s on 16 vCPUs (AMD EPYC).", "Our DFT code, DD-RSH-CAM single point (8 atoms, 75 k-points): 22 s on 16 vCPUs (AMD EPYC).", "Our DFT code, DD-RSH-CAM's screened stand-in single point with band energies (8 atoms, 75 k-points, bands at 2 k-points): 50 s on 16 vCPUs (Intel Xeon).", "Our DFT code, r²SCAN single point (8 atoms, 75 k-points): 5 s on 4 vCPUs (AMD EPYC 9R45).", "Our DFT code, HSE06 single point with band energies (8 atoms, 75 k-points, bands at 2 k-points): 43 s on 16 vCPUs (Intel Xeon).", "Our DFT code, r²SCAN single point with band energies (8 atoms, 5×5×5 k-mesh, bands at 4 k-points): 8 s on 4 vCPUs (Intel Xeon Platinum 8175M).", "Our DFT code, r²SCAN DFPT Γ-point phonons, permittivity and Born charges with their ground state (8 atoms, 5×5×5 k-mesh, further k-points of its own for the field's response): 28 s on 16 vCPUs (AMD EPYC).", "pydefect, finite-size charge corrections, 12 runs: 2 to 3 s each on 4 vCPUs, summing to 34 s.", "Its runs, timed or not, include those on the perfect crystal, and the semilocal search for the defect's structures."]}}